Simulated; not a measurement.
{"formula": "Sr2GaSn6", "space_group": "Amm2", "property": "orbital make-up of the electronic states", "method": {"name": "r²SCAN, with Löwdin's projections of the states", "program": "our DFT code", "known_error": "In our tests on 61 crystals, our DFT code and VASP agreed within 0.05 eV on a centre and 1 point on a share nine times in ten, but another choice of orbitals often changes a share by 10 to 60% of itself, and typically moves a centre by 0.1 eV, or by 0.3 for an early metal's d and 0.7 for a metal's p."}, "notes": ["Our DFT code projects the states on free atoms' orbitals, made orthogonal by Löwdin's method, and our own script averages over energy, so counts and shares are approximate.", "A shell's centre is the mean energy of the middle 80% of its filled states, over all its element's atoms, and its marks are the means around their 10% and 90% points. Its count includes its share of the bonds, so a formally empty shell has one too.", "Energies are from the Fermi level, and states are counted down to −17 eV. A shell may have gaps between its marks, so its centre is a mean and needn't be a level. Weight in a distant band can pull a mark far out, and the centre too.", "Densities of states are of both spins, and are converged to about 5%, except beside narrow peaks and in dips. Those at the Fermi level are averaged over about 0.1 eV, so beside a steep edge they take in its tail.", "The rest of the states lies in shells that aren't named, such as most elements' outer s, or in no orbital, as between the atoms. Most metals' empty p shells aren't projected on, so their neighbours' counts and shares take in part of that weight.", "The empty d shell of Sr is projected on for the shares, and not for the counts.", "The d shell of Sr is wide enough to take in part of the neighbours' states, so its weight at the Fermi level can be too high.", "These states are calculated without spin–orbit coupling, which would split Sn 5p.", "The remaining notes are on the crystal's structure and ground state.", "r²SCAN puts grey tin, the reference for Sn, about 0.1 eV per atom too far below white tin, the metal (against the real difference in Mehl et al., arXiv:2010.07168). So a metal's formation energy can be about 0.1 eV too high for each Sn atom, as our fit to measured intermetallics also finds, with a wide scatter. That changes its energy above the hull only where elemental Sn is a competing phase."], "values": {"filled_shells": {"Ga 4s": {"electrons_per_atom": 1.2, "centre_eV": -7.3, "lower_mark_eV": -10.4, "upper_mark_eV": -2.9}, "Ga 4p": {"electrons_per_atom": 2.4, "centre_eV": -4.19, "lower_mark_eV": -8.7, "upper_mark_eV": -1.2}, "Sn 5s": {"electrons_per_atom": 1.5, "centre_eV": -7.17, "lower_mark_eV": -9.7, "upper_mark_eV": -2.9}, "Sn 5p": {"electrons_per_atom": 2.8, "centre_eV": -2.63, "lower_mark_eV": -7.1, "upper_mark_eV": -0.6}}, "states_at_the_fermi_level_per_eV_per_atom": 0.29, "mean_states_per_eV_per_atom_in_ranges_from_the_fermi_level": {"−1.5 to 0 eV": 0.45, "−0.3 to 0 eV": 0.34, "0 to 0.3 eV": 0.37, "0 to 1.5 eV": 0.45}, "shares_at_the_fermi_level_percent": {"Sn 5p": 61, "Sr 4d": 18, "Sn 5s": 10, "Ga 4p": 5, "Ga 4s": 2, "the rest": 4}, "states_at_the_fermi_level_per_eV_per_atom_of_its_element": {"Sr 4d": 0.23, "Ga 4s": 0.058, "Ga 4p": 0.12, "Sn 5s": 0.045, "Sn 5p": 0.27}}, "structure": {"cell": {"a": 4.833, "b": 4.564, "c": 24.241}, "sites": [["Sr", "2a", 0, 0, 0], ["Sr", "2a", 0, 0, 0.3384], ["Ga", "2b", 0.5, 0, 0.5552], ["Sn", "2a", 0, 0, 0.6146], ["Sn", "2a", 0, 0, 0.7324], ["Sn", "2b", 0.5, 0, 0.1175], ["Sn", "2b", 0.5, 0, 0.2361], ["Sn", "2b", 0.5, 0, 0.4471], ["Sn", "2b", 0.5, 0, 0.8751]], "relaxed_in": "r²SCAN", "starting_structure": "a calculated one from the Alexandria database"}, "ground_state": {"method": "r²SCAN", "program": "our DFT code", "energy_above_hull_meV_per_atom": 107, "magnetic_order": "none"}, "notes_on_the_results": {"notes": ["Within 1.5 eV of the Fermi level the density of states, per eV and atom and averaged over about 0.1 eV, is highest (0.61) at +1.45 eV. Within 1.5 eV of the Fermi level it is lowest (0.29) at the Fermi level."]}, "run_times": {"this_property": ["Our DFT code, r²SCAN single point with density of states, 2 runs (9 atoms, 8×8×8 k-mesh, 3,150-point k-mesh for the density of states): 99 s to 1.7 min each on 16 vCPUs (AMD EPYC).", "Of these, the runs added for the analysis of the shells (methods run: r²SCAN) used 26 vCPU-minutes.", "Of these, the runs added for the analysis of the Fermi level (methods run: r²SCAN) used 27 vCPU-minutes.", "A calculation may also rest on runs that weren't added for it."]}}